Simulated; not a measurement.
{"formula": "La3ZnSi2", "space_group": "Pnma", "property": "plasma frequency and Fermi velocity", "method": {"name": "r²SCAN", "program": "The DFT code and BoltzTraP2 26.3.1", "known_error": "In our tests on 28 metals, its plasma frequencies missed the measured ones by 13% in the median and were mostly too high, most of all in the magnets Fe and FeSn, at 1.7 and 2.6 times the measured."}, "notes": ["BoltzTraP2 interpolated the bands from 425 irreducible k-points. The sums over the Fermi surface are at 300 K, without spin–orbit coupling. The plasma frequency is Drude's, unscreened. All electrons are taken to have one mean free path λ, which isn't calculated. Correlations that make electrons heavier are left out.", "These are the figures of the magnetic order that is given, and can change much with that order.", "The remaining notes are on the crystal's structure and ground state.", "r²SCAN can give a metal moments that are too large, or that the real one lacks, and can choose the wrong order."], "values": {"plasma_frequency_eV": 1.28, "rms_fermi_velocity_1e5_m_per_s": 1.86, "resistivity_times_mean_free_path_1e-16_ohm_m2": 63.0, "lowest_plasma_frequency_eV": 0.88, "highest_plasma_frequency_eV": 1.44, "resistivity_times_mean_free_path_along_best_axis_1e-16_ohm_m2": 48.5, "resistivity_times_mean_free_path_along_worst_axis_1e-16_ohm_m2": 116, "spin_polarisation_of_current_percent": 68}, "structure": {"cell": {"a": 12.232, "b": 4.31, "c": 12.124}, "sites": [["La", "4c", 0.0609, 0.25, 0.1161], ["La", "4c", 0.1945, 0.25, 0.797], ["La", "4c", 0.3786, 0.25, 0.0643], ["Zn", "4c", 0.1371, 0.25, 0.362], ["Si", "4c", 0.3022, 0.25, 0.4872], ["Si", "4c", 0.4635, 0.25, 0.8195]], "relaxed_in": "r²SCAN", "starting_structure": "a calculated one from the Alexandria database"}, "ground_state": {"method": "r²SCAN", "program": "dft", "energy_above_hull_meV_per_atom": 22, "magnetic_order": "ferromagnetic"}, "notes_on_the_results": {"notes": ["The plasma frequency is 1.44 eV along b, 1.42 along c and 0.88 along a, with a root mean square of 1.28.", "The resistivity times λ is 48.5 × 10⁻¹⁶ Ω m² along b, 54.5 along c and 116 along a, with a harmonic mean of 63.0.", "The mean plasma frequency is 1.17 eV for the majority spin and 0.51 eV for the minority spin, which add in squares. In these sums the two spins have 0.41 and 0.07 states per eV and atom, with root-mean-square velocities of 1.83 and 2.03 × 10⁵ m/s. With one relaxation time, the current's spin polarisation is 68%, in favour of the majority spin."]}, "run_times": {"this_property": ["r²SCAN single point with band energies, 7 runs (24 atoms, 128 k-points, spin-polarised): from 1.7 min (bands at 32 k-points) to 4.2 min (bands at 320 k-points) on 16 vCPUs (AMD EPYC), summing to 22 min.", "BoltzTraP2, band interpolation and Boltzmann transport, 4 runs (24 atoms): from 4 s (24 bands, 32 irreducible k-points) to 7 s (26 bands, 425 irreducible k-points) on 4 vCPUs (AMD EPYC), summing to 19 s.", "Together these used 5.9 vCPU-hours."]}}